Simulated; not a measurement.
{"formula": "NH4WCl6", "space_group": "C2/c", "property": "phonon spectrum", "method": {"name": "harmonic phonons by finite displacements in r²SCAN+U+rVV10", "program": "Our DFT code for the forces and phonopy 4.13 for the interpolation, with our own scripts for the force constants and sums", "known_error": "In our tests of r²SCAN, 11 of 136 crystals with a measured structure had an imaginary mode, and in 7 crystals whose lowest mode was at 20i to 73i cm⁻¹, VASP's lay within 9 cm⁻¹ of it."}, "notes": ["The force constants are from frozen waves at 6 distinct wavevectors, on a superlattice that is at least 12 Å across.", "The LO–TO splitting is from Born charges and ε∞ found by perturbation theory in our DFT code with PBEsol+U, on the crystal as relaxed in PBEsol+U, with a U of 6.2 eV on W, so the longitudinal modes and the highest frequency are less sure than the rest.", "The optical frequencies at Γ are without the shift of the longitudinal modes.", "The zone's boundary is listed only where a wave doubles the cell.", "The low modes, which move whole molecules or free atoms against one another, weren't tested against measurement.", "The dispersion's lines are in the reciprocal axes of the conventional cell, and run from Γ up to the wave that doubles the primitive cell. A point with * is interpolated, which is least sure for the lowest branches, and can make a real mode imaginary. At ζ = 0 the longitudinal modes have their shift for that direction. A mode with * that lies below the lowest calculated one may be the interpolation's own error.", "A negative frequency is an imaginary one.", "Wavevectors q are in the reciprocal axes of the conventional cell.", "The values leave out spin–orbit coupling.", "The remaining notes are on the crystal's structure and ground state.", "The magnetic orders were compared without spin–orbit coupling, which is strong on W, and can change which is lowest.", "r²SCAN+U+rVV10 can choose the wrong magnetic order, or give one to a crystal that really has none.", "A U can give moments to a compound with one d electron that really has none, as it does the metal SrVO₃, and VO₂, whose ions really pair."], "caution": "Some of these results are doubtful; see the notes after them.", "structure": {"cell": {"a": 11.638, "b": 6.186, "c": 11.819, "beta": 100.68}, "sites": [["N", "4e", 0, 0.1052, 0.25], ["H", "8f", 0.0309, -0.0101, 0.8199], ["H", "8f", 0.0669, 0.2002, 0.2315], ["W", "4c", 0.25, 0.25, 0], ["Cl", "8f", 0.0795, 0.3985, 0.8963], ["Cl", "8f", 0.147, 0.0618, 0.5336], ["Cl", "8f", 0.2099, 0.4081, 0.17]], "relaxed_in": "r²SCAN+U+rVV10 (U = 3 eV on W)", "starting_structure": "a measured one from the Crystallography Open Database"}, "values": {"has_imaginary_modes": true, "most_imaginary_frequency_cm-1": -189, "most_imaginary_at": "Γ", "highest_frequency_cm-1": 3460, "optical_frequencies_at_gamma_cm-1": [-189, -178, 33, 37, 53, 60, 60, 76, 81, 86, 87, 99, 99, 104, 106, 119, 119, 121, 122, 128, 141, 146, 155, 156, 157, 166, 169, 173, 180, 182, 183, 184, 191, 195, 197, 211, 215, 246, 246, 288, 293, 303, 310, 311, 311, 315, 321, 325, 356, 377, 379, 1423, 1427, 1431, 1435, 1449, 1455, 1677, 1681, 1695, 1696, 3255, 3255, 3301, 3304, 3404, 3405, 3444, 3449], "highest_longitudinal_frequency_at_gamma_cm-1": 3460, "frequencies_at_zone_boundary_cm-1": {"q = (1/2, 1/2, 1/2)": [-187, -177, 38, 42, 44, 46, 50, 56, 57, 62, 63, 70, 74, 80, 97, 105, 110, 115, 120, 121, 122, 131, 133, 140, 141, 150, 162, 165, 169, 172, 172, 174, 180, 184, 185, 187, 188, 193, 213, 214, 245, 246, 285, 299, 305, 311, 312, 318, 321, 330, 346, 359, 375, 376, 1423, 1427, 1433, 1434, 1450, 1452, 1678, 1680, 1697, 1698, 3257, 3258, 3302, 3305, 3405, 3407, 3444, 3446], "q = (1, 0, 0)": [-186, -177, 38, 39, 45, 51, 54, 55, 57, 63, 67, 72, 75, 75, 100, 107, 118, 122, 124, 124, 127, 129, 137, 137, 148, 160, 161, 162, 170, 171, 173, 174, 176, 182, 183, 185, 188, 190, 212, 212, 244, 248, 285, 291, 305, 309, 309, 320, 327, 334, 348, 365, 375, 376, 1422, 1423, 1430, 1435, 1448, 1451, 1681, 1682, 1699, 1702, 3259, 3261, 3302, 3308, 3404, 3406, 3444, 3446], "q = (1/2, 1/2, 0)": [-185, -180, 38, 43, 46, 47, 54, 55, 57, 59, 65, 66, 73, 79, 100, 108, 109, 113, 116, 118, 127, 129, 138, 139, 141, 146, 163, 165, 168, 168, 175, 179, 180, 182, 186, 187, 187, 193, 212, 215, 246, 246, 285, 298, 304, 307, 317, 319, 321, 337, 346, 355, 376, 376, 1425, 1426, 1431, 1435, 1451, 1451, 1679, 1679, 1697, 1698, 3257, 3258, 3303, 3303, 3405, 3407, 3444, 3446], "q = (0, 0, 1/2)": [-184, -184, 21, 21, 23, 23, 42, 42, 65, 65, 70, 70, 86, 86, 104, 104, 107, 107, 118, 118, 122, 122, 140, 140, 150, 150, 154, 154, 175, 175, 181, 181, 183, 183, 188, 188, 196, 196, 212, 212, 246, 246, 291, 291, 306, 306, 314, 314, 320, 320, 356, 356, 378, 378, 1425, 1425, 1433, 1433, 1455, 1455, 1679, 1679, 1695, 1695, 3255, 3255, 3305, 3305, 3405, 3405, 3450, 3450], "q = (1, 0, 1/2)": [-182, -182, 41, 41, 45, 45, 55, 55, 63, 63, 70, 70, 72, 72, 104, 104, 118, 118, 122, 122, 130, 130, 140, 140, 150, 150, 161, 161, 169, 169, 176, 176, 179, 179, 186, 186, 188, 188, 212, 212, 246, 246, 287, 287, 305, 305, 321, 321, 328, 328, 357, 357, 375, 375, 1423, 1423, 1433, 1433, 1449, 1449, 1682, 1682, 1701, 1701, 3260, 3260, 3305, 3305, 3405, 3405, 3445, 3445]}, "dispersion_cm-1": {"(ζ, 0, 0)": {"ζ = 0": [-189, -176, 0, 0, 0, 33, 37, 53, 60, 61, 76, 81, 86, 87, 99, 99, 104, 119, 119, 121, 122, 123, 128, 143, 146, 155, 157, 159, 166, 169, 173, 181, 182, 183, 191, 195, 197, 207, 211, 215, 246, 248, 288, 293, 303, 310, 311, 311, 319, 321, 356, 363, 377, 379, 1423, 1427, 1431, 1438, 1449, 1455, 1677, 1681, 1695, 1696, 3255, 3255, 3304, 3317, 3404, 3405, 3449, 3450], "ζ = 1/2*": [-184, -181, 26, 26, 41, 43, 46, 54, 56, 60, 73, 74, 77, 78, 104, 107, 112, 117, 119, 121, 124, 129, 137, 138, 147, 152, 159, 160, 167, 170, 178, 178, 180, 180, 188, 191, 193, 199, 212, 214, 247, 247, 289, 290, 303, 306, 312, 317, 323, 336, 345, 363, 377, 378, 1423, 1424, 1431, 1437, 1448, 1453, 1680, 1681, 1697, 1699, 3257, 3258, 3305, 3313, 3404, 3405, 3446, 3448], "ζ = 1": [-186, -177, 38, 39, 45, 51, 54, 55, 57, 63, 67, 72, 75, 75, 100, 107, 118, 122, 124, 124, 127, 129, 137, 137, 148, 160, 161, 162, 170, 171, 173, 174, 176, 182, 183, 185, 188, 190, 212, 212, 244, 248, 285, 291, 305, 309, 309, 320, 327, 334, 348, 365, 375, 376, 1422, 1423, 1430, 1435, 1448, 1451, 1681, 1682, 1699, 1702, 3259, 3261, 3302, 3308, 3404, 3406, 3444, 3446]}, "(0, ζ, 0)": {"ζ = 0": [-189, -178, 0, 0, 0, 33, 37, 53, 60, 61, 76, 81, 86, 87, 99, 101, 105, 106, 119, 120, 121, 122, 128, 141, 146, 156, 157, 161, 166, 169, 173, 181, 183, 184, 191, 194, 195, 197, 211, 218, 246, 246, 288, 293, 303, 310, 311, 315, 321, 325, 343, 362, 377, 379, 1423, 1427, 1431, 1435, 1449, 1455, 1677, 1682, 1695, 1697, 3255, 3262, 3301, 3304, 3404, 3417, 3444, 3449], "ζ = 1/3*": [-190, -176, 28, 32, 37, 41, 43, 46, 59, 64, 69, 71, 78, 82, 101, 103, 113, 113, 117, 120, 122, 128, 129, 141, 143, 148, 161, 161, 166, 169, 174, 178, 182, 183, 188, 190, 192, 194, 212, 216, 246, 246, 287, 296, 302, 304, 315, 323, 324, 336, 339, 355, 376, 379, 1424, 1427, 1431, 1435, 1449, 1454, 1678, 1679, 1696, 1697, 3256, 3260, 3301, 3303, 3404, 3411, 3443, 3447], "ζ = 1/2*": [-189, -176, 39, 42, 44, 48, 51, 53, 59, 62, 63, 69, 73, 77, 101, 104, 113, 115, 121, 122, 125, 126, 132, 136, 143, 150, 163, 163, 166, 169, 173, 177, 181, 183, 185, 188, 190, 192, 212, 215, 245, 247, 285, 294, 303, 304, 321, 324, 329, 336, 339, 352, 375, 377, 1423, 1427, 1431, 1435, 1450, 1452, 1678, 1679, 1697, 1698, 3257, 3259, 3301, 3304, 3405, 3408, 3443, 3446], "ζ = 1": [-186, -177, 38, 39, 45, 51, 54, 55, 57, 63, 67, 72, 75, 75, 100, 107, 118, 122, 124, 124, 127, 129, 137, 137, 148, 160, 161, 162, 170, 171, 173, 174, 176, 182, 183, 185, 188, 190, 212, 212, 244, 248, 285, 291, 305, 309, 309, 320, 327, 334, 348, 365, 375, 376, 1422, 1423, 1430, 1435, 1448, 1451, 1681, 1682, 1699, 1702, 3259, 3261, 3302, 3308, 3404, 3406, 3444, 3446]}, "(0, 0, ζ)": {"ζ = 0": [-189, -175, 0, 0, 0, 33, 37, 53, 60, 61, 76, 81, 86, 87, 99, 101, 104, 108, 119, 121, 122, 125, 128, 145, 149, 155, 157, 157, 169, 173, 180, 181, 182, 183, 191, 192, 195, 197, 211, 215, 246, 247, 288, 293, 303, 310, 311, 315, 320, 321, 352, 356, 377, 379, 1423, 1427, 1431, 1435, 1452, 1455, 1677, 1681, 1695, 1696, 3255, 3255, 3304, 3309, 3404, 3405, 3449, 3459], "ζ = 1/4*": [-188, -178, 11, 12, 23, 30, 32, 55, 57, 63, 74, 76, 86, 86, 103, 103, 104, 107, 119, 120, 120, 124, 132, 145, 148, 153, 155, 155, 172, 174, 180, 181, 182, 183, 190, 190, 196, 197, 211, 214, 246, 246, 289, 292, 304, 308, 312, 315, 319, 320, 354, 357, 377, 379, 1424, 1426, 1432, 1435, 1453, 1455, 1677, 1680, 1695, 1696, 3255, 3255, 3304, 3307, 3404, 3405, 3448, 3455], "ζ = 1/2": [-184, -184, 21, 21, 23, 23, 42, 42, 65, 65, 70, 70, 86, 86, 104, 104, 107, 107, 118, 118, 122, 122, 140, 140, 150, 150, 154, 154, 175, 175, 181, 181, 183, 183, 188, 188, 196, 196, 212, 212, 246, 246, 291, 291, 306, 306, 314, 314, 320, 320, 356, 356, 378, 378, 1425, 1425, 1433, 1433, 1455, 1455, 1679, 1679, 1695, 1695, 3255, 3255, 3305, 3305, 3405, 3405, 3450, 3450]}}, "density_of_states": {"bin_width_cm-1": 200, "percent_of_modes": [50, 22, 0, 0, 0, 0, 0, 8, 6, 0, 0, 0, 0, 0, 0, 0, 6, 6], "percent_imaginary": 2.8}, "mean_frequency_cm-1": null, "zero_point_energy_meV_per_atom": null, "vibrational_entropy_J_per_K_mol_atoms": null, "isochoric_heat_capacity_J_per_K_mol_atoms": null}, "ground_state": {"method": "r²SCAN+U+rVV10", "program": "our DFT code", "energy_above_hull_meV_per_atom": 0, "magnetic_order": "antiferromagnetic", "kind_of_order_is_decided_in_this_method": false}, "notes_on_the_results": {"notes": ["There are imaginary modes at 6 of the 6 wavevectors that were calculated. The lowest calculated mode is 189i cm⁻¹ at Γ. It has 93% of its kinetic energy on H. H moves furthest. So the crystal would distort at 0 K, unless zero-point motion prevents it. Heat can make such a structure stable, which harmonic phonons can't show.", "The sums over the modes don't count as values, since they need every mode to be real. With every imaginary mode, which is 2.8% of all, taken as a real one of the same size, the sums over the zone give a mean frequency of 718 cm⁻¹, a zero-point energy of 133.6 meV per atom, and at 298 K an entropy of 26.0 and a heat capacity of 17.5 J/(K·mol of atoms). The lowest gap in the spectrum runs from 87 to 97 cm⁻¹.", "The forces are those of its calculated antiferromagnetic order at 0 K.", "The remaining notes are on the crystal's structure and ground state.", "The magnetic order is undecided, since the lowest states are too close to rank with confidence.", "The gap depends on the order: in r²SCAN+U+rVV10 and on the same k-points, another state, with a net moment of 1.0 μB per formula unit, has a gap that is 0.14 eV narrower.", "The gap in r²SCAN+U+rVV10 may be too narrow, but a U on Mo or W can also open a gap in a crystal that is really a metal."]}, "run_times": {"this_property": ["Our DFT code, r²SCAN+U+rVV10 single point, 173 runs (spin-polarised): from 25 s (24 atoms, 72 k-points) to 4.0 min (48 atoms, 36 k-points) on 16 vCPUs, summing to 5.9 h.", "Our DFT code, PBEsol+U single point, 4 runs (24 atoms, spin-polarised): from 11 s (12 k-points, light settings) to 41 s (24 k-points) on 4 vCPUs (Intel Xeon), summing to 1.9 min.", "Our DFT code, PBEsol+U search for the lowest filling of the orbitals, 2 runs (24 atoms, 9 k-points, spin-polarised, light settings): 29 to 90 s each on 4 vCPUs (Intel Xeon).", "Our DFT code, PBEsol+U relaxation, 3 runs (24 atoms, spin-polarised): from 25 s (24 k-points, 2 steps) to 86 s (24 k-points, 22 steps) on 16 vCPUs (Intel Xeon), summing to 2.4 min.", "Our DFT code, PBEsol+U single point with band energies, 2 runs (24 atoms, 96 k-points, spin-polarised): 50 s (bands at 60 k-points) and 64 s (bands at 86 k-points) on 16 vCPUs (Intel Xeon).", "Our DFT code, PBEsol+U DFPT permittivity and Born charges with their ground state (24 atoms, 30 k-points, further k-points of its own for the field's response, spin-polarised): 3.8 min on 16 vCPUs (Intel Xeon).", "phonopy, phonon spectrum and thermal properties from given force constants (24 atoms): 12 s on 4 vCPUs (AMD EPYC).", "phonopy, phonon density of states from given force constants (24 atoms): 5 s on 4 vCPUs (AMD EPYC).", "phonopy, phonon dispersion from given force constants (24 atoms): 2 s on 4 vCPUs (AMD EPYC).", "Together these used 97 vCPU-hours."]}}